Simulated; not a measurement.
{"formula": "CoReO4", "space_group": "Cmmm", "property": "band gap and magnetic moments under pressure", "method": {"name": "r²SCAN+U (U = 2.3 eV on Co), from cells of slightly less and more volume with the shape and atoms relaxed, at 0 K", "program": "dft", "known_error": "In our tests of r²SCAN on nine mostly stiff crystals without moments, the gap's dE/d ln V was on average 1.0 eV from the measured one and its dE/dP 7 meV per GPa, though a soft crystal's error per GPa can be many times that, and those tests say nothing of a magnet's slopes."}, "notes": ["The slopes leave out spin–orbit coupling, which can change them.", "The remaining notes are on the crystal's structure and ground state.", "A non-collinear magnetic order, of which none was calculated, may be lower.", "The magnetic orders were compared without spin–orbit coupling, which is strong on Re, and can change which is lowest.", "r²SCAN+U can choose the wrong magnetic order, or give one to a crystal that really has none."], "caution": "Some of these results are doubtful; see the notes after them.", "structure": {"cell": {"a": 6.413, "b": 6.572, "c": 3.073}, "sites": [["Co", "2a", 0, 0, 0], ["Re", "2c", 0.5, 0, 0.5], ["O", "4h", 0.2156, 0, 0.5], ["O", "4i", 0, 0.3104, 0]], "relaxed_in": "r²SCAN+U (U = 2.3 eV on Co)", "starting_structure": "a calculated one from the Materials Project"}, "values": {"gap_slope_with_pressure_meV_per_GPa": -8.9, "gap_slope_with_log_volume_eV": 1.56, "least_direct_gap_slope_with_log_volume_eV": null, "log_moment_slope_with_log_volume": 0.25, "hydrostatic_bulk_modulus_GPa": 175}, "ground_state": {"method": "r²SCAN+U", "program": "dft", "energy_above_hull_meV_per_atom": 34, "band_gap_eV": 0.91, "band_gap_with_spin_orbit_eV": 0.87, "magnetic_order": "antiferromagnetic"}, "notes_on_the_results": {"notes": ["With 2% less and more volume (steps of 0.02 in ln V), and the shape and atoms relaxed, in the same magnetic order, the pressure changes by +3.70 and −3.32 GPa, which is a bulk modulus of 175 GPa. Each 1% of volume changes a by 0.34%, b by 0.49% and c by 0.16%.", "The r²SCAN+U gap changes by −32 meV when squeezed and by +30 meV when stretched, so dE/d ln V is 1.56 eV and dE/dP is −8.9 meV per GPa.", "The least direct gap changes by −78 meV when squeezed and by −6 meV when stretched. Those make no single slope. The squeezed side alone gives a dE/d ln V of 3.91 eV and the stretched side −0.30, and neither counts as a result.", "The integral of the spin density's size, which is 0.64 μB per atom, changes by −0.51% when squeezed and by +0.47% when stretched, so d ln m/d ln V is 0.25.", "The remaining notes are on the crystal's structure and ground state.", "The crystal lies 34 meV per atom above another structure of this formula, one from our own calculations in space group C2/m.", "The crystal has moments on Re, which has no U, and in our tests on such compounds the gap in r²SCAN+U was typically a third of HSE06's."]}, "run_times": {"this_property": ["r²SCAN+U relaxation in a fixed cell, 7 runs (12 atoms, 300 k-points, spin-polarised): from 15 s (1 step) to 32 s (4 steps) on 16 vCPUs (AMD EPYC), summing to 2.4 min.", "r²SCAN+U single point with band energies, 3 runs (12 atoms, 300 k-points, spin-polarised): from 13 s (bands at 89 k-points) to 15 s (bands at 88 k-points) on 16 vCPUs (AMD EPYC), summing to 42 s.", "Together these used 50 vCPU-minutes."]}}